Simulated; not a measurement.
{"formula": "Sb2Te5", "space_group": "C2/m", "property": "refractive index and optical absorption", "method": {"name": "r²SCAN+rVV10 by independent particles, moved to HSE06's gap, without excitons, local fields, phonons or spin–orbit coupling", "program": "dft", "known_error": "In our tests on 54 crystals with direct gaps over 1.2 eV, it missed the refractive index measured below the gap by 3% on average, while Abbe numbers were about a quarter too high, and absorption near the edge was often only half the measured."}, "notes": ["Local fields would lower the index and the absorption most for light polarised perpendicular to its chains. If p, d or f levels of Sb and Te form a band edge, spin–orbit coupling mixes them, which can shrink the spread between polarisations.", "Coordinates of k are in the reciprocal axes of the conventional cell.", "The remaining notes are on the crystal's structure and ground state.", "Without spin–orbit coupling, a narrow gap in r²SCAN+rVV10 of a compound of Sb, Te, Hg or Tl can be too wide as well as too narrow.", "With spin–orbit coupling a gap in r²SCAN+rVV10 is usually too narrow, so it needn't be nearer the real one than the gap without."], "caution": "Some of these results are doubtful; see the notes after them.", "values": {"refractive_index_at_long_wavelengths": 4.16, "electronic_permittivity": 17.3, "refractive_index_at_589_nm": 4.76, "refractive_index_at_589_nm_by_polarisation": {"along b": 4.98, "perpendicular to the ab plane": 4.75, "along a": 4.93}, "birefringence_at_long_wavelengths": 1.052, "birefringence_at_589_nm": 0.227, "abbe_number": null, "onset_of_direct_absorption_at_1_per_μm_eV": 0.76, "onset_above_band_gap_eV": 0.12, "onset_of_direct_absorption_at_10_per_μm_eV": 1.57, "direct_absorption_at_589_nm_per_μm": 58, "efficiency_of_an_ideal_solar_cell_0.5_μm_thick_by_direct_absorption_percent": 18.8}, "structure": {"cell": {"a": 15.301, "b": 4.145, "c": 9.238, "beta": 110.61}, "sites": [["Sb", "4i", 0.3756, 0, 0.6731], ["Te", "2a", 0, 0, 0], ["Te", "4i", 0.1339, 0, 0.5429], ["Te", "4i", 0.4239, 0, 0.1633]], "relaxed_in": "r²SCAN+rVV10", "starting_structure": "a calculated one from the Open Quantum Materials Database"}, "ground_state": {"method": "r²SCAN+rVV10", "program": "dft", "energy_above_hull_meV_per_atom": 109, "magnetic_order": "none"}, "notes_on_the_results": {"notes": ["Every transition is moved up by 0.23 eV, which makes the least direct gap 0.73 eV, as in HSE06. The band gap in HSE06 is 0.64 eV, and without phonons nothing is absorbed between the two.", "The transition across r²SCAN+rVV10's least direct gap, at a point near k = (0.14, 0, 0.38), is allowed: its Kane energy 2|p|²/m is 1.23 eV, as a mean over polarisations.", "Some polarisation reaches 1 per μm at 0.73 eV, and at 1.41 eV all of them do, a spread of 0.68 eV. The first polarisation lies along c and the last nearly perpendicular to the bc plane, 82° apart.", "Up to 8 eV, the mean ε₂, smoothed, has peaks of 26 at 2.0 eV and 32 at 2.8 eV.", "Light of 589 nm lies above the direct gap, so the index there is the real part of a complex one, which we haven't tested and which can change fast with the wavelength. The mean index doesn't rise from 656 nm to 486, where it is 5.82 and 4.76, so it has no Abbe number.", "Sunlight (AM1.5G) offers 61.1 mA/cm² above the band gap of 0.64 eV, of which a film 500 nm thick on a mirror, with no reflection at its front, absorbs 56.0 by direct transitions. With only the radiative loss of a perfect absorber with that gap, a film's efficiency would be 18.8%.", "Spin–orbit coupling, which is left out, narrows the least direct gap by 0.14 eV, and may move the onsets by as much.", "The onsets share the error of HSE06's gap. In our tests on 27 semiconductors to which it gave under 1 eV, HSE06 missed the measured gap by 0.2 eV on average."]}, "run_times": {"this_property": ["HSE06 single point with band energies (7 atoms, 60 k-points, bands at 7 k-points): 39 s on 16 vCPUs (AMD EPYC).", "r²SCAN+rVV10 single point with independent-particle optics, 2 runs (7 atoms, 120 k-points): 31 s (1 k-point for the optics, 13 empty bands) and 7.8 min (47 empty bands) on 4 vCPUs (AMD EPYC).", "Together these used 44 vCPU-minutes."]}}